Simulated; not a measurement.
{"formula": "LuBi", "space_group": "Fm-3m", "property": "orbital make-up of the electronic states", "method": {"name": "r²SCAN+rVV10, with Löwdin's projections of the states", "program": "our DFT code", "known_error": "In our tests on 61 crystals, our DFT code and VASP agreed within 0.05 eV on a centre and 1 point on a share nine times in ten, but another choice of orbitals often changes a share by 10 to 60% of itself, and typically moves a centre by 0.1 eV, or by 0.3 for an early metal's d and 0.7 for a metal's p."}, "notes": ["Our DFT code projects the states on free atoms' orbitals, made orthogonal by Löwdin's method, and our own script averages over energy, so counts and shares are approximate.", "A shell's centre is the mean energy of the middle 80% of its filled states, over all its element's atoms, and its marks are the means around their 10% and 90% points. Its count includes its share of the bonds, so a formally empty shell has one too.", "Energies are from the Fermi level, and states are counted down to −12 eV, or −17 for Lu 5d, Bi 6s and Bi 6p. A shell may have gaps between its marks, so its centre is a mean and needn't be a level. Weight in a distant band can pull a mark far out, and the centre too.", "Densities of states are of both spins, and are converged to about 5%, except beside narrow peaks and in dips. Those at the Fermi level are averaged over about 0.1 eV, so beside a steep edge they take in its tail.", "The rest of the states lies in shells that aren't named, such as most elements' outer s, or in no orbital, as between the atoms. Most metals' empty p shells aren't projected on, so their neighbours' counts and shares take in part of that weight.", "The d shell of Lu is wide enough to take in part of the neighbours' states, so its weight in the filled states and at the Fermi level can be too high.", "r²SCAN puts Lu's filled 4f levels too high, so their centre is too shallow.", "These states are calculated without spin–orbit coupling, which would split Bi 6p and Lu 4f."], "values": {"filled_shells": {"Lu 5d": {"electrons_per_atom": 2.0, "centre_eV": null, "lower_mark_eV": null, "upper_mark_eV": -1.2}, "Lu 4f": {"electrons_per_atom": 14.0, "centre_eV": -5.85, "lower_mark_eV": -5.9, "upper_mark_eV": -5.8}, "Bi 6s": {"electrons_per_atom": 1.6, "centre_eV": -11.13, "lower_mark_eV": -11.7, "upper_mark_eV": -10.0}, "Bi 6p": {"electrons_per_atom": 3.9, "centre_eV": -2.62, "lower_mark_eV": -4.3, "upper_mark_eV": -1.3}}, "states_at_the_fermi_level_per_eV_per_atom": 0.11, "mean_states_per_eV_per_atom_in_ranges_from_the_fermi_level": {"−1.5 to 0 eV": 0.28, "−0.3 to 0 eV": 0.099, "0 to 0.3 eV": 0.13, "0 to 1.5 eV": 0.29}, "shares_at_the_fermi_level_percent": {"Lu 5d": 64, "Bi 6p": 33, "the rest": 3}, "states_at_the_fermi_level_per_eV_per_atom_of_its_element": {"Lu 5d": 0.15, "Lu 4f": 0.001, "Bi 6s": 0.001, "Bi 6p": 0.075}}, "structure": {"cell": {"a": 6.168}, "sites": [["Lu", "4a", 0, 0, 0], ["Bi", "4b", 0.5, 0.5, 0.5]], "relaxed_in": "r²SCAN+rVV10", "starting_structure": "a calculated one from the Materials Project"}, "ground_state": {"method": "r²SCAN+rVV10", "program": "our DFT code", "energy_above_hull_meV_per_atom": 0, "magnetic_order": "none"}, "notes_on_the_results": {"notes": ["Part of Lu 5d lies far down, among the s bands, which pull its lower mark down to −9.8 eV, and can pull its centre too, which comes out at −3.01 eV, so neither is given as a value.", "Within 1.5 eV of the Fermi level the density of states, per eV and atom and averaged over about 0.1 eV, is highest (0.83) at the lower end of that range. Within 1.5 eV of the Fermi level it is lowest (0.090) at −0.30 eV.", "The remaining notes are on the crystal's structure and ground state.", "Spin–orbit coupling takes the ground state's density of states at the Fermi level from 0.11 to 0.14 per eV per atom."]}, "run_times": {"this_property": ["Our DFT code, r²SCAN+rVV10 single point with density of states (2 atoms, 10×10×10 k-mesh, 18×18×18 k-mesh for the density of states): 8 s on 4 vCPUs (AMD EPYC)."]}}